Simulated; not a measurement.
{"material": "bilayer LaAgP₂Se₆", "family": "van der Waals bilayers", "design": {"layer": "LaAgP2Se6"}, "joint": "bilayer LaAgP₂Se₆", "method": "Two layers in vacuum, at 0 K, with their atoms and lattice relaxed in r²SCAN+rVV10 (PAW, 500 eV, and 700 eV for the lattice). They are also pressed up to 1.2 Å closer and relaxed again, and the lower minimum is kept. Stiffnesses are those between the layers' centres of mass, with each plane of atoms free to move as a whole, and that for shear is the mean of two directions. The parted layers keep the joint's lattice. Where a crystal has two unlike gaps that alternate, only one is calculated. Band gaps are found on a k-mesh, where any spin–orbit shift is r²SCAN's, and any shift to HSE06 is interpolated from a mesh that may be coarser. Energies and forces have no spin–orbit coupling or dipole correction. No other stacking, magnetic order or charge-density wave is sought.", "check_against_measurements": {"summary": "Against the shear modes of few-layer graphene, hBN and 18 stacks of chalcogenides, measured by Raman scattering or pump and probe, the mean shear stiffness was 38% off in a change between two of them, and it met the check's bar only without Bi₂Te₃ (Zhao et al., 2014), which had been set aside beforehand. It was too low in every case, and by 26 to 62% in the tellurides, among them MnBi₂Te₄ (Bartram et al., 2022), the only magnet or ternary, and one crystal's softer direction was threefold off (Froehlicher et al., 2017). Against breathing modes the normal stiffness was too low in 17 of 20 crystals, and most of its error is from Bi₂Te₃ and MnBi₂Te₄, whose measurements others contradict. The gap was 0.15 Å wider on average than 26 bulk crystals' (Crystallography Open Database), or 0.08 Å without the four whose outermost atoms are pnictogens. The work of separation missed its bar, and at 0.19 J/m² off in a change did no better than predicting none.", "properties": {"shear stiffness": {"bar": "met", "least_change_taken_as_resolved": "40%"}, "normal stiffness": {"bar": "missed, with an error in a change of 76% on all 20 crystals, against a bar of 28%, and 104% for predicting no change", "least_change_taken_as_resolved": "80%"}, "gap between the layers": {"bar": "missed, with an error in a change of 0.33 Å, against a bar of 0.15, and 0.64 for predicting no change", "least_change_taken_as_resolved": "0.35 Å"}}, "failed": {"work of separation": "an error in a change of 0.19 J/m², against a bar of 0.10 and 0.19 for predicting no change"}}, "start": "The layers began as they lie in a library's structure of the crystal, which a learned potential had relaxed. The library doesn't list that structure as measured. Their gap began at 4.07 Å. Once relaxed, they were pressed 1.2 Å closer and relaxed again, which led to the same energy, within 0.002 J/m².", "spins": "The calculation has no spin polarisation.", "k_mesh": [10, 10], "values": {"normal_stiffness_GPa_per_nm": 43.3, "breathing_mode_per_cm": 26.7, "breathing_mode_share_of_rigid_motion": 0.95, "shear_stiffness_GPa_per_nm": 19.2, "shear_modes_per_cm": [18.0, 18.0], "gap_between_outermost_nuclei_angstrom": 3.101, "nearest_atoms": "Se–Se", "nearest_distance_angstrom": 3.76, "work_of_separation_J_per_m2": 0.264, "rigid_pull_angstrom_and_J_per_m2": [[-0.359, 0.0427], [-0.179, 0.009], [0.001, 0.0], [0.181, 0.0066], [0.361, 0.0224], [0.541, 0.0428], [0.721, 0.0649], [0.901, 0.0869], [1.081, 0.1076]], "one_layer_as_it_lies_in_the_joint": {"method": "HSE06 plus r²SCAN's spin–orbit shift", "band_gap_eV": 2.66}, "bilayer": {"method": "HSE06 plus r²SCAN's spin–orbit shift", "band_gap_eV": 2.6}}, "structure_before_relaxing": {"lattice_angstrom": [[6.8256, 0.0, 0.0], [-3.4128, 5.9112, 0.0], [0.0, 0.0, 25.92]], "symbols": ["La", "Ag", "P", "P", "Se", "Se", "Se", "Se", "Se", "Se", "La", "Se", "Se", "Ag", "P", "P", "Se", "Se", "Se", "Se"], "positions_angstrom": [[0.0, 0.0, 9.108], [0.0, 3.941, 9.108], [3.413, 1.97, 7.96], [3.413, 1.97, 10.255], [4.378, 0.096, 10.925], [5.518, 2.072, 7.29], [2.448, 0.096, 7.29], [4.553, 3.743, 10.925], [2.272, 3.743, 7.29], [1.308, 2.072, 10.925], [0.0, 0.0, 16.812], [-1.14, 2.168, 14.995], [-0.965, 5.815, 14.995], [3.413, 1.97, 16.812], [0.0, 3.941, 17.96], [0.0, 3.941, 15.665], [-2.105, 3.839, 18.63], [0.965, 5.815, 18.63], [2.105, 3.839, 14.995], [1.14, 2.168, 18.63]], "layer": [0, 0, 0, 0, 0, 0, 0, 0, 0, 0, 1, 1, 1, 1, 1, 1, 1, 1, 1, 1]}, "structure": {"lattice_angstrom": [[6.7127, 0.0, 0.0], [-3.3564, 5.8134, 0.0], [0.0, 0.0, 25.92]], "symbols": ["La", "Ag", "P", "P", "Se", "Se", "Se", "Se", "Se", "Se", "La", "Se", "Se", "Ag", "P", "P", "Se", "Se", "Se", "Se"], "positions_angstrom": [[0.0, 0.0, 9.193], [0.0, 3.876, 10.447], [3.356, 1.938, 8.458], [3.356, 1.938, 10.716], [4.61, 0.264, 11.409], [5.407, 2.411, 7.89], [2.741, -0.075, 7.89], [4.179, 3.861, 11.409], [1.921, 3.477, 7.89], [1.279, 1.689, 11.409], [0.0, 0.0, 16.726], [-0.823, 1.952, 14.51], [-1.254, 5.55, 14.51], [3.356, 1.938, 15.472], [0.0, 3.876, 17.461], [0.0, 3.876, 15.203], [-2.051, 3.402, 18.029], [0.616, 5.888, 18.029], [2.077, 4.125, 14.51], [1.435, 2.336, 18.029]], "layer": [0, 0, 0, 0, 0, 0, 0, 0, 0, 0, 1, 1, 1, 1, 1, 1, 1, 1, 1, 1]}, "run_times": ["r²SCAN+rVV10 relaxation of the lattice in the DFT code, 2 runs (20 atoms): 401 to 407 s each on 16 vCPUs (AMD EPYC, Intel Xeon).", "r²SCAN+rVV10 relaxation, 3 runs (10 to 20 atoms): 17 to 72 s each on 16 vCPUs (AMD EPYC).", "r²SCAN+rVV10 single points, 9 runs (20 atoms): 134 to 767 s each on 16 vCPUs (AMD EPYC, Intel Xeon).", "r²SCAN+rVV10 band edges, 4 runs (10 to 20 atoms): 9 to 22 s each on 16 vCPUs (AMD EPYC).", "r²SCAN spin–orbit band edges (10 atoms): 60 s on 16 vCPUs (AMD EPYC).", "HSE06 band edges, 2 runs (10 to 20 atoms): 42 to 116 s each on 16 vCPUs (AMD EPYC).", "r²SCAN spin–orbit band edges (20 atoms): 52 s on 60 vCPUs (AMD EPYC)."]}